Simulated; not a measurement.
{"formula": "FeNi2Pt9", "space_group": "P4/mmm", "property": "orbital make-up of the electronic states", "method": {"name": "r²SCAN, with Löwdin's projections of the states", "program": "our DFT code", "known_error": "In our tests on 61 crystals, our DFT code and VASP agreed within 0.05 eV on a centre and 1 point on a share nine times in ten, but another choice of orbitals often changes a share by 10 to 60% of itself, and typically moves a centre by 0.1 eV, or by 0.3 for an early metal's d and 0.7 for a metal's p."}, "notes": ["Our DFT code projects the states on free atoms' orbitals, made orthogonal by Löwdin's method, and our own script averages over energy, so counts and shares are approximate.", "A shell's centre is the mean energy of the middle 80% of its filled states, over all its element's atoms, and its marks are the means around their 10% and 90% points. Its count includes its share of the bonds, so a formally empty shell has one too.", "Energies are from the Fermi level, and states are counted down to −12 eV. A shell may have gaps between its marks, so its centre is a mean and needn't be a level. Weight in a distant band can pull a mark far out, and the centre too.", "Densities of states are of both spins, and are converged to about 5%, except beside narrow peaks and in dips. Those at the Fermi level are averaged over about 0.1 eV, so beside a steep edge they take in its tail.", "The rest of the states lies in shells that aren't named, such as most elements' outer s, or in no orbital, as between the atoms. Most metals' empty p shells aren't projected on, so their neighbours' counts and shares take in part of that weight.", "These states are calculated without spin–orbit coupling, which would split Pt 5d.", "The remaining notes are on the crystal's structure and ground state.", "r²SCAN puts the magnetic metals Cr, Fe and Co too low in energy beside many of their compounds, so one that has been made can seem unstable, most of all where that element is among its competing phases.", "r²SCAN can give a metal moments that are too large, or that the real one lacks, and can choose the wrong order."], "values": {"filled_shells": {"Fe 3d": {"electrons_per_atom": 6.4, "centre_eV": -4.13, "lower_mark_eV": -6.2, "upper_mark_eV": -1.4}, "Ni 3d": {"electrons_per_atom": 8.7, "centre_eV": -1.95, "lower_mark_eV": -4.1, "upper_mark_eV": -0.5}, "Pt 5d": {"electrons_per_atom": 9.0, "centre_eV": -3.67, "lower_mark_eV": -6.3, "upper_mark_eV": -1.0}}, "states_at_the_fermi_level_per_eV_per_atom": 1.15, "mean_states_per_eV_per_atom_in_ranges_from_the_fermi_level": {"−1.5 to 0 eV": 1.24, "−0.3 to 0 eV": 1.04, "0 to 0.3 eV": 1.1, "0 to 1.5 eV": 0.71}, "shares_at_the_fermi_level_percent": {"Pt 5d": 60, "Ni 3d": 29, "Fe 3d": 4, "the rest": 7}, "states_at_the_fermi_level_per_eV_per_atom_of_its_element": {"Fe 3d": 0.56, "Ni 3d": 2.0, "Pt 5d": 0.92}}, "structure": {"cell": {"a": 3.865, "c": 11.579}, "sites": [["Fe", "1a", 0, 0, 0], ["Ni", "2g", 0, 0, 0.3371], ["Pt", "1c", 0.5, 0.5, 0], ["Pt", "2e", 0, 0.5, 0.5], ["Pt", "2h", 0.5, 0.5, 0.3332], ["Pt", "4i", 0, 0.5, 0.1667]], "relaxed_in": "r²SCAN", "starting_structure": "a calculated one from the Alexandria database"}, "ground_state": {"method": "r²SCAN", "program": "our DFT code", "energy_above_hull_meV_per_atom": 20, "magnetic_order": "ferromagnetic"}, "notes_on_the_results": {"notes": ["Within 1.5 eV of the Fermi level the density of states, per eV and atom and averaged over about 0.1 eV, is highest (1.73) at −1.00 eV. Within 1.5 eV of the Fermi level it is lowest (0.27) at the upper end of that range."]}, "run_times": {"this_property": ["Our DFT code, r²SCAN single point with density of states (12 atoms, 243 k-points, 1,734-point k-mesh for the density of states, spin-polarised): 83 s on 16 vCPUs (Intel Xeon)."]}}